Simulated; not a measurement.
{"formula": "C21H13N3O2", "space_group": "P-1", "property": "band gap", "method": {"name": "HSE06, without phonons or spin–orbit coupling, but for the values that name the coupling", "program": "dft", "known_error": ""}, "notes": ["HSE06's band edges were sought on its k-mesh, at points where the ground state's bands lie at or near their edges, and where its own levels pointed to a narrower gap. So a place that symmetry doesn't fix is usually taken from those bands, and is only rough.", "Coordinates of k are in the reciprocal axes of the conventional cell."], "structure": {"cell": {"a": 7.438, "b": 10.595, "c": 11.339, "alpha": 63.12, "beta": 69.21, "gamma": 88.1}, "sites": [["C", "2i", 0.0275, 0.2689, 0.1318], ["C", "2i", 0.0149, 0.4748, 0.1711], ["C", "2i", 0.1204, 0.3933, 0.1114], ["C", "2i", 0.1836, 0.5678, 0.7471], ["C", "2i", 0.1709, 0.7714, 0.7872], ["C", "2i", 0.179, 0.1437, 0.8145], ["C", "2i", 0.1849, 0.2789, 0.57], ["C", "2i", 0.1881, 0.2843, 0.4459], ["C", "2i", 0.2077, 0.1525, 0.6778], ["C", "2i", 0.211, 0.1606, 0.4292], ["C", "2i", 0.2268, 0.012, 0.9173], ["C", "2i", 0.2385, 0.0304, 0.6584], ["C", "2i", 0.2353, 0.0353, 0.533], ["C", "2i", 0.2778, 0.6917, 0.7256], ["C", "2i", 0.2725, 0.8853, 0.2536], ["C", "2i", 0.2843, 0.8939, 0.1236], ["C", "2i", 0.3275, 0.7695, 0.3475], ["C", "2i", 0.3565, 0.7846, 0.09], ["C", "2i", 0.3716, 0.7931, 0.9555], ["C", "2i", 0.3994, 0.6612, 0.3131], ["C", "2i", 0.4166, 0.6693, 0.1846], ["H", "2i", 0.1068, 0.2053, 0.0835], ["H", "2i", 0.0845, 0.5733, 0.1535], ["H", "2i", 0.1582, 0.3697, 0.5906], ["H", "2i", 0.1697, 0.3812, 0.3626], ["H", "2i", 0.2159, 0.9699, 0.2782], ["H", "2i", 0.2134, 0.1651, 0.3312], ["H", "2i", 0.2752, 0.4263, 0.0489], ["H", "2i", 0.2641, 0.5013, 0.7036], ["H", "2i", 0.254, 0.9409, 0.5184], ["H", "2i", 0.3142, 0.7607, 0.4494], ["H", "2i", 0.4327, 0.7256, 0.6651], ["H", "2i", 0.4428, 0.5712, 0.3879], ["H", "2i", 0.4743, 0.5877, 0.1553], ["O", "2i", 0.1219, 0.2374, 0.8471], ["O", "2i", 0.4498, 0.7148, 0.9072], ["N", "2i", 0.2291, 0.0095, 0.0323], ["N", "2i", 0.2671, 0.9047, 0.7604], ["N", "2i", 0.2792, 0.9043, 0.8808]], "relaxed_in": "r²SCAN+rVV10", "starting_structure": "a measured one from the Crystallography Open Database"}, "values": {"band_gap_eV": 2.68, "gap_type": "indirect", "valence_top_at": "zone-boundary point k = (0.5, 0.5, 0.5)", "conduction_bottom_at": "zone-boundary point k = (0, 0, 0.5)", "least_direct_gap_eV": 2.74, "least_direct_gap_at": "near k = (−0.31, 0.15, 0.24)", "band_gap_with_spin_orbit_eV": 2.68}, "ground_state": {"method": "r²SCAN+rVV10", "program": "dft", "energy_above_hull_meV_per_atom": 254, "band_gap_eV": 1.99, "magnetic_order": "none"}, "notes_on_the_results": {"notes": ["Spin–orbit coupling doesn't change the gap in r²SCAN on this structure, and so is taken not to change HSE06's.", "The remaining notes are on the crystal's structure and ground state.", "Its volume ends 7% smaller than in the measured structure from which it began. The calculation leaves out thermal and zero-point expansion."]}, "run_times": {"this_property": ["HSE06 single point with band energies (78 atoms, 12 k-points, bands at 5 k-points): 73 s on 32 vCPUs (Intel Xeon).", "r²SCAN single point, 2 runs (78 atoms): 16 s (72 k-points) and 19 s (12 k-points) on 16 vCPUs.", "r²SCAN single point with band energies, 3 runs (78 atoms, 12 k-points): from 27 s (bands at 45 k-points) to 35 s (bands at 30 k-points) on 16 vCPUs (Intel Xeon), summing to 91 s.", "r²SCAN+SOC single point with band energies (78 atoms, 12 k-points, with a search for the band edges over many further k-points): 19 s on 16 vCPUs (AMD EPYC).", "Together these used 78 vCPU-minutes.", "Of these, the runs added for a study of the band edges with spin–orbit coupling (methods run: r²SCAN, r²SCAN+SOC) used 39 vCPU-minutes.", "A calculation may also rest on runs that weren't added for it."]}}